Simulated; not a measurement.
{"formula": "Hf4AuGa3", "space_group": "Pmm2", "property": "orbital make-up of the electronic states", "method": {"name": "r²SCAN, with Löwdin's projections of the states", "program": "our DFT code", "known_error": "In our tests on 61 crystals, our DFT code and VASP agreed within 0.05 eV on a centre and 1 point on a share nine times in ten, but another choice of orbitals often changes a share by 10 to 60% of itself, and typically moves a centre by 0.1 eV, or by 0.3 for an early metal's d and 0.7 for a metal's p."}, "notes": ["Our DFT code projects the states on free atoms' orbitals, made orthogonal by Löwdin's method, and our own script averages over energy, so counts and shares are approximate.", "A shell's centre is the mean energy of the middle 80% of its filled states, over all its element's atoms, and its marks are the means around their 10% and 90% points. Its count includes its share of the bonds, so a formally empty shell has one too.", "Energies are from the Fermi level, and states are counted down to −12 eV, or −17 for Hf 5d, Ga 4s and Ga 4p. A shell may have gaps between its marks, so its centre is a mean and needn't be a level. Weight in a distant band can pull a mark far out, and the centre too.", "Densities of states are of both spins, and are converged to about 5%, except beside narrow peaks and in dips. Those at the Fermi level are averaged over about 0.1 eV, so beside a steep edge they take in its tail.", "The rest of the states lies in shells that aren't named, such as most elements' outer s, or in no orbital, as between the atoms. Most metals' empty p shells aren't projected on, so their neighbours' counts and shares take in part of that weight.", "These states are calculated without spin–orbit coupling, which would split Au 5d and Hf 5d."], "values": {"filled_shells": {"Hf 5d": {"electrons_per_atom": 3.0, "centre_eV": -2.01, "lower_mark_eV": -6.1, "upper_mark_eV": -0.3}, "Au 5d": {"electrons_per_atom": 9.4, "centre_eV": -5.78, "lower_mark_eV": -6.5, "upper_mark_eV": -4.5}, "Ga 4s": {"electrons_per_atom": 1.1, "centre_eV": -6.96, "lower_mark_eV": -9.3, "upper_mark_eV": -3.2}, "Ga 4p": {"electrons_per_atom": 2.5, "centre_eV": -2.8, "lower_mark_eV": -6.9, "upper_mark_eV": -0.8}}, "states_at_the_fermi_level_per_eV_per_atom": 0.65, "mean_states_per_eV_per_atom_in_ranges_from_the_fermi_level": {"−1.5 to 0 eV": 0.77, "−0.3 to 0 eV": 0.66, "0 to 0.3 eV": 0.64, "0 to 1.5 eV": 0.49}, "shares_at_the_fermi_level_percent": {"Hf 5d": 78, "Ga 4p": 12, "Au 5d": 4, "Ga 4s": 1, "the rest": 6}, "states_at_the_fermi_level_per_eV_per_atom_of_its_element": {"Hf 5d": 1.01, "Au 5d": 0.19, "Ga 4s": 0.009, "Ga 4p": 0.21}}, "structure": {"cell": {"a": 3.857, "b": 3.841, "c": 10.233}, "sites": [["Hf", "1a", 0, 0, 0], ["Hf", "1b", 0, 0.5, 0.281], ["Hf", "1c", 0.5, 0, 0.4872], ["Hf", "1d", 0.5, 0.5, 0.7863], ["Au", "1a", 0, 0, 0.7211], ["Ga", "1b", 0, 0.5, 0.5497], ["Ga", "1c", 0.5, 0, 0.2178], ["Ga", "1d", 0.5, 0.5, 0.0568]], "relaxed_in": "r²SCAN", "starting_structure": "a calculated one from the Alexandria database"}, "ground_state": {"method": "r²SCAN", "program": "our DFT code", "energy_above_hull_meV_per_atom": 59, "magnetic_order": "none"}, "notes_on_the_results": {"notes": ["Within 1.5 eV of the Fermi level the density of states, per eV and atom and averaged over about 0.1 eV, is highest (0.96) at −1.25 eV. It stays above half of that from −1.93 to +0.83 eV, which reaches beyond those 1.5 eV. Within 1.5 eV of the Fermi level it is lowest (0.31) at the upper end of that range."]}, "run_times": {"this_property": ["Our DFT code, r²SCAN single point with density of states (8 atoms, 324 k-points, 2,023-point k-mesh for the density of states): 52 s on 16 vCPUs (AMD EPYC)."]}}